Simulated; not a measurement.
{"formula": "YPtSb", "space_group": "F-43m", "property": "Bader charges", "method": {"name": "r²SCAN, with Bader's analysis of the density", "program": "our DFT code", "known_error": "In our tests on over 100 crystals, our DFT code's and VASP's mean charges of an element differed by 0.01 e in the median, and by about 0.3 e at most, in perchlorates, where our DFT code's match a calculation with all the electrons."}, "notes": ["A Bader charge is not an oxidation state: in a salt it's usually smaller, and in an alloy it also counts how the atoms share the space.", "Our own script averages the atoms' charges, and gives any maximum of the density on a bond between two like atoms of a non-metal or metalloid to those atoms.", "The values leave out spin–orbit coupling.", "The remaining notes are on the crystal's structure and ground state.", "The ground state's two gaps alone don't show whether spin–orbit coupling has inverted the bands.", "With spin–orbit coupling a gap in r²SCAN is usually too narrow, unless the bands are inverted, so it needn't be nearer the real one than the gap without."], "caution": "The crystal's structure or ground state is in some doubt; see the notes after the results.", "structure": {"cell": {"a": 6.585}, "sites": [["Y", "4a", 0, 0, 0], ["Pt", "4c", 0.25, 0.25, 0.25], ["Sb", "4b", 0.5, 0.5, 0.5]], "relaxed_in": "r²SCAN", "starting_structure": "a measured one from the Crystallography Open Database"}, "values": {"mean_charges_e": {"Y": 1.76, "Pt": -1.5, "Sb": -0.27}, "mean_basin_volumes_Å3": {"Y": 15.3, "Pt": 27.0, "Sb": 29.1}}, "ground_state": {"method": "r²SCAN", "program": "our DFT code", "energy_above_hull_meV_per_atom": 0, "magnetic_order": "none"}, "notes_on_the_results": {"notes": ["The remaining notes are on the crystal's structure and ground state.", "Without spin–orbit coupling, a narrow gap in r²SCAN of a compound of Sb, Te, Hg or Tl can be too wide as well as too narrow."]}, "run_times": {"this_property": ["Our DFT code, r²SCAN single point with Bader charges (3 atoms, 8×8×8 k-mesh): 3 s on 4 vCPUs (AMD EPYC)."]}}